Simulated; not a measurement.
{"formula": "Ra2EuNbO6", "space_group": "Fm-3m", "property": "refractive index and optical absorption", "method": {"name": "r²SCAN by independent particles, moved to HSE06's gap, without excitons, local fields, phonons or spin–orbit coupling", "program": "dft", "known_error": "We have no test on magnets, and in our tests on 54 other crystals with direct gaps over 1.2 eV, it missed the refractive index measured below the gap by 3% on average."}, "notes": ["Spin–orbit coupling, which is left out, splits a partly filled f shell, and may change the gap and this spectrum markedly.", "The onsets share the error of HSE06's gap. We have no test on trivalent europium, whose empty 4f level may set the gap, and in our tests on three chalcogenides of divalent europium, whose gaps start from 4f levels, HSE06 was 1 to 1.5 eV narrower than the measured gap.", "The remaining notes are on the crystal's structure and ground state.", "Nearly all the compounds of Ra from which the hull is built are copies of like elements' compounds, so a missing competing phase is likelier than usual.", "r²SCAN puts Eu's filled 4f levels too high, which narrows the gap of a compound of divalent Eu or closes it, and its volume can be 5% too small. It also binds trivalent Eu too weakly, by about 0.6 eV for each Eu atom beyond its usual error, in our test against measurement.", "Beside the open 4f shell of trivalent Ce, Eu or Yb, the gap in r²SCAN usually opens at the 4f levels, and was 4 to 8 times too narrow in our tests on five oxides.", "r²SCAN can choose the wrong magnetic order, or give one to a crystal that really has none."], "caution": "Some of these results are doubtful; see the notes after them.", "structure": {"cell": {"a": 8.616}, "sites": [["Ra", "8c", 0.25, 0.25, 0.25], ["Eu", "4a", 0, 0, 0], ["Nb", "4b", 0.5, 0.5, 0.5], ["O", "24e", 0.2674, 0, 0]], "relaxed_in": "r²SCAN", "starting_structure": "a guess, made by putting other elements into another crystal's structure, with its cell estimated from like compounds, by learned potentials and a fit to DFT's volumes"}, "values": {"refractive_index_at_long_wavelengths": 1.99, "electronic_permittivity": 3.95, "refractive_index_at_589_nm": 2.02, "abbe_number": 37, "onset_of_direct_absorption_at_1_per_μm_eV": 3.64, "onset_above_band_gap_eV": 0.04, "onset_of_direct_absorption_at_10_per_μm_eV": 3.71, "direct_absorption_at_589_nm_per_μm": 0, "efficiency_of_an_ideal_solar_cell_0.5_μm_thick_by_direct_absorption_percent": 0.5}, "ground_state": {"method": "r²SCAN", "program": "dft", "energy_above_hull_meV_per_atom": 0, "magnetic_order": "antiferromagnetic", "kind_of_order_is_decided_in_this_method": false}, "notes_on_the_results": {"notes": ["Every transition is moved up by 2.86 eV, which makes the least direct gap 3.63 eV, as in HSE06. The band gap in HSE06 is 3.60 eV, and without phonons nothing is absorbed between the two.", "The transition across r²SCAN's least direct gap is forbidden or nearly so: its Kane energy 2|p|²/m is under 0.01 eV. No transition at that point up to 3.0 eV higher has a mean Kane energy of 1 eV. But absorption is strong just above that gap, so the transition across the least direct gap doesn't describe the edge.", "The polarisations' onsets lie close together: their spread, from where one reaches 1 per μm to where all do, is 0.02 eV.", "Up to 11 eV, the mean ε₂, smoothed by 0.1 eV, has peaks of 0.50 at 4.2 eV, 0.96 at 4.9 eV, 0.78 at 6.1 eV and 6.9 at 8.1 eV.", "The shift exceeds the gap that it corrects, so the strength of the absorption near the edge is uncertain. Where that absorption is strong, the index is uncertain too, even at long wavelengths. In a magnet one shift for all transitions is crude, and those within an ion's own shell, which colour many such crystals, are missing. Its magnetic order, with its orbitals, has less symmetry than the given structure, and so adds to any difference between polarisations. Domains, or warmth, would average that part out. r²SCAN misplaces the f levels of Eu, so the transitions from or to them are unreliable.", "The order of its spins splits polarisations that the given structure makes alike, so the spread of the onsets is unsure, and the birefringence may owe something to that order.", "The remaining notes are on the crystal's structure and ground state.", "The crystal's relaxation began in space group I4/m with 10 atoms in the primitive cell, and ended within 0.03 Å of the higher symmetry of space group Fm-3m.", "Its Eu has a moment of about 6 μB, which marks it as trivalent, or nearly so. The real trivalent ion has no moment in its ground state, since its orbital moment, which is left out here, cancels its spin. r²SCAN also puts its one empty majority-spin 4f level at or just above the Fermi level, which closes any real gap or makes it far too narrow.", "The magnetic order is undecided, since the states that were compared may fill their orbitals differently.", "In its magnetic order, a distortion strains the crystal by up to 0.4%, which is averaged out in the structure that is given."]}, "run_times": {"this_property": ["HSE06 single point with band energies (20 atoms, 18 k-points, bands at 10 k-points, spin-polarised): 66 s on 32 vCPUs (Intel Xeon).", "r²SCAN single point with independent-particle optics, 2 runs (20 atoms, 108 k-points, spin-polarised): 3.1 min (1 k-point for the optics, 81 empty bands) and 91 min (120 empty bands, k·p interpolation between the k-points) on 16 vCPUs.", "Together these used 26 vCPU-hours."]}}